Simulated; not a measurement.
{"formula": "GdScO3", "space_group": "Pnma", "property": "relaxed structure and ground state", "method": {"name": "PBE0", "program": "dft", "in_general": "The crystal is relaxed with density functional theory in a plane-wave PAW code, using PBE0, a hybrid functional with a quarter of exact exchange, with spin. DFT starts from a learned potential's guess (PET-MAD or PET-OMat) where that lies near the starting structure, and from the starting structure too where the guess goes far. A few collinear magnetic orders are tried wherever a moment survives, and the relaxation keeps the starting symmetry unless such an order lowers it. All this is at 0 K, for perfectly ordered crystals, without zero-point energy, spin–orbit coupling, a Hubbard U or long-range dispersion forces. Here r²SCAN relaxes each crystal first and searches its magnetic orders. PBE0 then relaxes it again on a coarser k-mesh, and its energy is corrected to the usual mesh by the change that r²SCAN shows between the two. In HSE06, where we tested it, that leaves an error of about 2 meV per atom in an insulator, and up to 20 in a metal. Where both functionals give a crystal no moments and a gap of over 0.15 eV, and r²SCAN shows that the coarser mesh displaces its structure, that is corrected in the same way."}, "values": {"volume_Å3_per_atom": 12.5, "density_g_per_cm3": 6.65, "formation_energy_eV_per_atom": -3.661, "band_gap_eV": 6.98, "least_direct_gap_eV": 6.98, "magnetic_order": "antiferromagnetic", "net_spin_moment_μB_per_formula_unit": 0.0, "largest_atomic_spin_moment_μB": 6.86}, "structure": {"cell": {"a": 5.739, "b": 7.951, "c": 5.478}, "sites": [["Gd", "4c", 0.0592, 0.25, 0.4818], ["Sc", "4a", 0, 0, 0], ["O", "4c", 0.4493, 0.25, 0.6218], ["O", "8d", 0.1963, 0.564, 0.6943]], "relaxed_in": "PBE0", "starting_structure": "a measured one from the Crystallography Open Database", "before_relaxation": {"space_group": "Pnma", "cell": {"a": 5.742, "b": 7.926, "c": 5.482}, "sites": [["Gd", "4c", 0.0594, 0.25, 0.4839], ["Sc", "4a", 0, 0, 0], ["O", "4c", 0.4494, 0.25, 0.6201], ["O", "8d", 0.1956, 0.5623, 0.6927]]}}, "measured": ["Measured at an unlisted temperature: a = 5.742 Å, b = 7.926 Å and c = 5.482 Å (Zhurnal Neorganicheskoi Khimii 32, 2087, 1987; COD 1539552). The relaxed volume is 0.2% larger. In the measured cell, the relaxed fractional coordinates put every atom within 0.02 Å of its measured place."], "notes_on_the_results": {"notes": ["Relaxed GdScO₃: space group Pnma, 20 atoms in the primitive cell, 12.50 Å³ per atom, 6.65 g/cm³", "Neighbours: Gd has 8 O at 2.26 to 2.86 Å [1 more O at 3.37 Å]. Sc has 6 O (2 at 2.08, 2 at 2.10 and 2 at 2.12 Å) [ScO₆ octahedron]. O1 has 2 Sc at 2.12 Å and 2 Gd at 2.26 and 2.37 Å. O2 has 2 Sc at 2.08 and 2.10 Å and 3 Gd (1 at 2.30, 1 at 2.58 and 1 at 2.86 Å). The shortest Gd–Sc distance is 3.22 Å, Gd–Gd 3.83 Å and Sc–Sc 3.97 Å.", "Formation energy: −3.661 eV per atom, from ferromagnetic hcp Gd (space group P6_3/mmc), hcp Sc (space group P6_3/mmc, ferromagnetic in the lowest state that our search found in PBE0, unlike the real metal) and O₂ molecules.", "Magnetism: antiferromagnetic, with no net moment. Spins are opposed in all of the Gd–Gd pairs at 3.83 Å and in all at 4.04 Å. The spins form alternating (110) layers, 2.3 Å apart. The pairs that O bridges at over 140° are Gd–O–Gd at 5.30 Å (154°), all parallel. The moments within atomic spheres, whose radii are about 0.4 of each atom's shortest bond and so grow with it, are Gd ±6.86 μB. r²SCAN searched the magnetic orders from 14 collinear starts, and its best with opposed spins was then relaxed in PBE0, as were parallel spins. In PBE0 it lies 1.0 meV per Gd below them, which is too little to rank them. In r²SCAN itself, the best order with opposed spins lies 1.6 meV per Gd below parallel spins.", "r²SCAN had relaxed the crystal to 12.51 Å³ per atom.", "Band gap (PBE0): 6.98 eV, direct, at Γ. On this structure r²SCAN's gap is 4.64 eV, and direct."]}, "run_times": {"this_calculation": ["r²SCAN single point, 10 runs (20 atoms, spin-polarised): from 9 s to 31 s (both of those: 24 k-points, light settings) on 4 vCPUs, summing to 2.9 min.", "r²SCAN single point, 14 runs (spin-polarised): from 9 s (40 atoms, 12 k-points, light settings) to 81 s (20 atoms, 150 k-points) on 16 vCPUs, summing to 4.9 min.", "r²SCAN relaxation (20 atoms, 36 k-points, spin-polarised, 6 steps): 14 s on 16 vCPUs (Intel Xeon).", "PBE0 single point, 2 runs (20 atoms, 18 k-points, spin-polarised): 39 to 46 s each on 16 vCPUs.", "PBEsol+U single point, 2 runs (20 atoms, 18 k-points, spin-polarised): 7 to 9 s each on 4 vCPUs (AMD EPYC).", "PBE0 single point, 2 runs (20 atoms, 18 k-points, spin-polarised): 91 s to 1.7 min each on 16 vCPUs (AMD EPYC).", "PBE0 relaxation, 2 runs (20 atoms, 18 k-points, spin-polarised, 4 steps): 92 s to 1.9 min each on 16 vCPUs (Intel Xeon).", "r²SCAN single point with band energies, 2 runs (20 atoms, 150 k-points, spin-polarised): 17 s (bands at 4 k-points) and 52 s (bands at 70 k-points) on 16 vCPUs.", "PBE0 single point with band energies (20 atoms, 24 k-points, bands at 2 k-points, spin-polarised): 51 s on 16 vCPUs (AMD EPYC).", "Together these used 4.3 vCPU-hours."]}}